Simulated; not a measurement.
{"formula": "Ga2Se3", "space_group": "Imm2", "property": "electric field gradients and quadrupole couplings", "method": {"name": "r²SCAN+rVV10", "program": "dft", "known_error": "In our tests on 74 crystals, 83 quadrupole couplings of various elements lay typically 10% from the measured ones, and within 25% four times in five, though small ones can be far off."}, "notes": ["The gradients are for atoms at rest. Vzz is the tensor's principal value of largest size. A coupling is the size of eQVzz/h, for the isotope's tabulated quadrupole moment Q (Stone, IAEA, INDC(NDS)-0833, 2021). A site's number counts its element's sites in the structure's order."], "caution": "The crystal's structure or ground state is in some doubt; see the notes after the results.", "values": {"sites": {"Ga": {"Vzz_1e21_V_per_m2": -5.13, "asymmetry": 0.01, "Vzz_axis": "towards a neighbouring Se", "isotope": "69Ga", "quadrupole_coupling_size_MHz": 21.2, "highest_NQR_line_MHz": 10.6}, "Se1": {"Vzz_1e21_V_per_m2": -36.1, "asymmetry": 0.43}, "Se2": {"Vzz_1e21_V_per_m2": -18.3, "asymmetry": 0.11}}}, "structure": {"cell": {"a": 3.834, "b": 11.57, "c": 5.556}, "sites": [["Ga", "4d", 0, 0.1599, 0], ["Se", "2a", 0, 0, 0.2563], ["Se", "4d", 0, 0.3412, 0.2237]], "relaxed_in": "r²SCAN+rVV10", "starting_structure": "a calculated one from the Materials Project"}, "ground_state": {"method": "r²SCAN+rVV10", "program": "dft", "energy_above_hull_meV_per_atom": 7, "magnetic_order": "none"}, "notes_on_the_results": {"notes": ["Among the atoms of Ga, Vzz lies along 2 different directions.", "By Löwdin's projections, Ga's p orbital along the axis of Vzz holds 0.60 electrons, and the two across it 0.56 each on average. These counts move charge from anions to cations, so they compare only between sites with like neighbours, and to about 0.03 electron. In our tests an imbalance of under 0.2 electron followed the gradient poorly.", "The remaining notes are on the crystal's structure and ground state.", "The crystal lies 7 meV per atom above another structure of this formula, a measured one (COD 2020137) in space group Cc.", "At its size, the gap in r²SCAN+rVV10 is typically 20 to 40% too narrow, by our tests, and can be under half the real one."]}, "run_times": {"this_property": ["r²SCAN+rVV10 single point with electric field gradients (5 atoms, 320 k-points): 14 s on 4 vCPUs (AMD EPYC).", "r²SCAN+rVV10 single point (5 atoms, 320 k-points): 20 s on 4 vCPUs (AMD EPYC).", "Together these used 2.3 vCPU-minutes."]}}